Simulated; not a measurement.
{"formula": "Sr2(PO4)Cl", "space_group": "Pbcm", "property": "relaxed structure and formation energy", "method": {"name": "r²SCAN", "program": "dft", "known_error": "On oxides and halides in our tests, it missed measured formation enthalpies by 0.07 eV per atom and volumes by 1% on average. Its competing phases and elements may have used any of our builds. Put on one zero, their energies agreed within 0.13 meV per atom in nine of ten, but about one magnetic run in fifty ended in another state."}, "notes": ["A learned potential took the relaxation's first steps, and DFT finished it. No distortion of lower symmetry was looked for, except any that an order of spins or orbitals brings, so the crystal may be unstable against one.", "The hull is built from a list of measured and predicted phases of these elements, in the same method. Most of those were relaxed by a learned potential and then loosely by DFT, which in a few left the potential's cell as it was.", "A label such as Sr1 counts that element's sites, in the structure's order.", "Our list of phases has no other structure of this formula, so none was compared.", "The gap in r²SCAN is typically 20 to 30% too narrow, by our tests."], "structure": {"cell": {"a": 6.427, "b": 7.356, "c": 11.299}, "sites": [["Sr", "4c", 0.1344, 0.25, 0], ["Sr", "4d", 0.373, 0.5341, 0.25], ["P", "4c", 0.6365, 0.25, 0], ["O", "8e", 0.2232, 0.5843, 0.0247], ["O", "8e", 0.4943, 0.2226, 0.6097], ["Cl", "4d", 0.0117, 0.292, 0.25]], "relaxed_in": "r²SCAN", "before_relaxation": {"source": "a guess, made by putting other elements into another crystal's structure, and relaxing or resizing it with learned potentials", "space_group": "Pbcm", "cell": {"a": 6.421, "b": 7.346, "c": 11.291}, "sites": [["Sr", "4c", 0.1354, 0.25, 0], ["Sr", "4d", 0.3701, 0.5357, 0.25], ["P", "4c", 0.637, 0.25, 0], ["O", "8e", 0.2224, 0.5844, 0.0251], ["O", "8e", 0.4949, 0.2208, 0.6096], ["Cl", "4d", 0.0121, 0.2912, 0.25]]}}, "values": {"formation_energy_eV_per_atom": -3.132, "energy_above_hull_meV_per_atom": 0, "cohesive_energy_eV_per_atom": 5.59, "band_gap_eV": 5.76, "gap_is_direct": false, "least_direct_gap_eV": 6.0, "density_g_per_cm3": 3.8, "volume_Å3_per_atom": 16.69, "magnetic_order": "none", "dimensions_of_bonding": 3, "is_polar": false, "nearest_neighbours_Å": {"P–O": 1.54, "Sr–O": 2.54, "Sr–Cl": 2.93}, "neighbours": {"Sr1": "6 O (2 at 2.54, 2 at 2.62 and 2 at 2.63 Å) and 2 Cl at 2.95 Å", "Sr2": "6 O (2 at 2.54, 2 at 2.59 and 2 at 2.75 Å) and 2 Cl at 2.93 and 3.12 Å", "P": "4 O (2 at 1.54 and 2 at 1.55 Å)", "O1": "1 P at 1.54 Å and 3 Sr (1 at 2.54, 1 at 2.62 and 1 at 2.75 Å)", "O2": "1 P at 1.55 Å and 3 Sr (1 at 2.54, 1 at 2.59 and 1 at 2.63 Å)", "Cl": "4 Sr (1 at 2.93, 2 at 2.95 and 1 at 3.12 Å)"}, "shortest_distances_of_other_pairs_Å": {"Sr–P": 3.2, "Sr–Sr": 3.83}, "lowest_mixture_of_other_formulas": [{"formula": "Sr5(PO4)3Cl", "space_group": "P6_3/m", "share_of_atoms": 0.875, "formation_energy_eV_per_atom": -3.167, "structure_is_from": "the Materials Project"}, {"formula": "SrCl2", "space_group": "Fm-3m", "share_of_atoms": 0.125, "formation_energy_eV_per_atom": -2.853, "structure_is_from": "the Materials Project"}], "energy_above_that_mixture_meV_per_atom": -5}, "notes_on_the_results": {"notes": ["Through its 6 O and 2 Cl, each Sr shares faces with 2 Sr, edges with 4 Sr and 2 P, and corners with 4 Sr and 2 P. Through its 4 O, P shares edges with 4 Sr, and corners with 4 Sr.", "The formation energy is relative to fcc Sr (ferromagnetic in r²SCAN, unlike the real metal; the moments lower that metal by about 8 meV per Sr atom), black P (measured enthalpies usually start from red P or else from white P, which lies higher), O₂ molecules and Cl₂ molecules.", "The relaxed crystal is itself among the listed phases, one built by analogy with a form of Ca₂PO₄Cl.", "No moments survive from a start with parallel spins.", "The band gap is indirect, from the zone-boundary point k = (0.5, 0, 0) to Γ. The least direct gap lies at Γ. Here k is in the reciprocal axes of the conventional cell."]}, "run_times": {"relaxation_and_ground_state": ["The learned potential PET-MAD, first guess at the structure, which DFT may not use (32 atoms): 13 s on 4 vCPUs (AMD EPYC).", "r²SCAN single point (32 atoms, 18 k-points, spin-polarised): 19 s on 4 vCPUs (AMD EPYC).", "r²SCAN single point (32 atoms, 90 k-points): 9 s on 16 vCPUs (AMD EPYC).", "r²SCAN relaxation (32 atoms, 18 k-points, 6 steps): 17 s on 16 vCPUs (Intel Xeon).", "r²SCAN single point with band energies (32 atoms, 18 k-points, bands at 59 k-points): 23 s on 16 vCPUs (Intel Xeon).", "r²SCAN single point with band energies (32 atoms, 18 k-points, bands at 8 k-points): 13 s on 4 vCPUs (AMD EPYC).", "Together these used 16 vCPU-minutes."]}}